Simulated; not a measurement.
{"material": "A free film of polar orthorhombic (Pca2₁) HfO2 with (001) faces, 6 layers of cations thick, in a 1×2 cell, at its crystal's own lattice, with 3 × (OH⁻ added on the polarisation's positive face and H⁺ added on its negative one) in the cell", "series": ["A free film of polar orthorhombic (Pca2₁) HfO2 with (001) faces, 6 layers of cations thick, in a 1×2 cell, at its crystal's own lattice. What changes is what cancels the polarisation's bound charge.", "A free film of polar orthorhombic (Pca2₁) HfO2 with (001) faces, 6 layers of cations thick, in a 1×2 cell, at its crystal's own lattice, with n × (OH⁻ added on the polarisation's positive face and H⁺ added on its negative one) in the cell. What changes is the number n.", "A free film of a compound in the phase polar orthorhombic (Pca2₁) with (001) faces, 6 layers of cations thick, in a 1×2 cell, at its crystal's own lattice, with 3 × (OH⁻ added on the polarisation's positive face and H⁺ added on its negative one) in the cell. What changes is the compound."], "method": "Plane-wave PAW DFT in VASP 6.6.1, with static nuclei and a 600 eV cutoff, on a neutral periodic film of Hf24O51H6 with 14 Å of vacuum and a dipole correction. It was cut from the crystal's r²SCAN+rVV10 structure (indexed on a cell of 5.225, 5.015 and 5.038 Å at 90.0°, 90.0° and 90.0°), with a face of 5.015 × 10.449 Å at 90.0°. Energies are on a 2×1 k-mesh that is shifted off Γ. Levels are on a 2×1 one with Γ, which can miss a band's edge, and so are HSE06's energies, as differences from r²SCAN+rVV10's. One-shot HSE06 is HSE06's energy and levels on r²SCAN+rVV10's orbitals, without self-consistency. There is no vibrational energy, substrate or electrode. The learned potential PET-MAD, with an electrostatic term of ours, relaxed 972 arrangements of a face on 1 cut of the crystal, with the inside held, and then 48 whole films. It also relaxed 1 start made from the forms that like films take at another thickness or strain, in a smaller cell or in a like compound. With steps from PET-MAD, r²SCAN+rVV10 relaxed 6 structures, and this is the lowest that keeps the phase. The others ended +0.07, +0.07, +0.20, +0.24 and +0.39 eV from it. No larger cell was searched, and no other phase unless this film or a like one fell into it. Its cations were cut only as they can be in the face's smallest cell. Every atom was free, with no symmetry. The other functionals' values are single points on that structure and on its crystal's. By our own marks, a film keeps its phase if at most a twentieth of its middle layers' bonds break, as few are new, and as vectors they lie within 0.35 Å of the crystal's on average. A bond that moves by over 1.2 Å counts as broken.", "known_errors": ["We have no measured energy for this sort of ending.", "The crystals' ionisation energies in HSE06, one-shot or self-consistent, against 9 from photoemission on oxides and GaN: 7% off on average (our mark is 10%), and 3 are too large in size; the changes between them are 71% off (mark 50%), and 24 of 27 go the right way. This missed our marks.", "A search with twice the effort, from another seed, found a lower form, by over 0.02 J/m², in 3 of 34 films with an ending or moved ions that keep their phase. The largest gain was 0.09 J/m², or 8% of their mean surface energy.", "The records give the forms so found, but a film with no such start may have missed as much.", "With hydrogen on the faces, the levels depend on which of several nearly tied arrangements is lowest. In 33 of our first 94 watered films with several forms, those within 0.1 eV of each other differed by over 0.5 eV in the vacuum's step, and by up to 1.9 eV, or 30% of an ionisation energy.", "In PBEsol, Quantum ESPRESSO's energies for each area differ from VASP's by 1.1% on average, in 82 of our bare films.", "On average over the 348 of our bare HfO2 films that had both, one-shot HSE06 differs from self-consistent HSE06 by 0.3% in the energy for each area, +0.05 eV (+0.6%) in the ionisation energy and +0.13 eV (+2.5%) in the gap.", "Another code, our DFT code, with its own PAW files, puts the polar, antipolar and tetragonal crystals' r²SCAN+rVV10 energies over the monoclinic's within 2.1 meV per cation of VASP's, and within 3.5%."], "doubts": ["Some of these results are doubtful; see the notes after them."], "thickness_at_the_crystal's_density_nm": 1.51, "r²SCAN+rVV10_phase": "Of the 84 bonds that its middle has as cut, it has broken 4, and it has made 3 new. As vectors they lie 0.29 Å from the crystal's. The coordination there is 6.7. So it keeps its phase.", "energies": {"about": "The film's energy over that of its crystal and the gases, for the area of its two faces, so it's their mean. The cell takes up 3 H2O, as free molecules at 0 K.", "excess_energy_J_per_m2": {"r²SCAN+rVV10": 1.044, "r²SCAN": 0.846, "PBEsol": 0.784, "LDA": 0.858, "one-shot HSE06": 0.782, "HSE06": 0.777, "spread_as_percent_of_the_main_value": 26}, "the_compound's_usual_phase": "monoclinic (P2₁/c)", "the_film's_energy_over_that_phase's_crystal_and_the_gases_meV_per_cation": {"r²SCAN+rVV10": 329.4, "r²SCAN": 292.1, "PBEsol": 273.6, "LDA": 282.3, "one-shot HSE06": 284.9, "HSE06": 284.3}, "its_own_crystal's_part_of_that_meV_per_cation": {"r²SCAN+rVV10": 44.8, "r²SCAN": 61.7, "PBEsol": 60.0, "LDA": 48.6, "one-shot HSE06": 71.9, "HSE06": 72.4}, "energy_of_the_change_from_the_bare_film_eV": {"for": "each pair of charges", "r²SCAN+rVV10": -1.845, "r²SCAN": -1.579, "PBEsol": -1.557, "LDA": -2.079, "one-shot HSE06": -1.311, "HSE06": -1.306, "methods_agree_on_the_sign": "yes"}}, "r²SCAN+rVV10_stress": {"about": "The film's stress beyond its crystal's, as the mean of its two faces. It's positive where a face would shrink, and x is along the cell's first axis.", "excess_stress_N_per_m": {"xx": 0.84, "yy": 1.3, "xy": 2.32}}, "r²SCAN+rVV10_polarisation": {"the_crystal's_bound_charge_by_formal_charges": "1.82 e on each face of the cell (56 μC/cm²), positive on the bottom", "opposite_charge_of_the_moved_ions_e": 3}, "levels_eV": {"the_top's_vacuum_over_the_bottom's": {"r²SCAN+rVV10": -0.57, "r²SCAN": -0.57, "PBEsol": -0.56, "LDA": -0.57, "HSE06": -0.62}, "about_the_edges": "Against the vacuum beside each face. The film's own edges are its last filled and first empty levels, wherever in the film they lie. The crystal's edges are those of the bulk, placed by the mean potential at the middle layers' cations, so they leave out surface states and confinement.", "the_film's_own_edges": {"r²SCAN+rVV10": {"top": {"ionisation_energy": 6.94, "electron_affinity": 2.11}, "bottom": {"ionisation_energy": 7.52, "electron_affinity": 2.69}, "gap": 4.83}, "one-shot HSE06": {"top": {"ionisation_energy": 7.7, "electron_affinity": 1.62}, "bottom": {"ionisation_energy": 8.28, "electron_affinity": 2.2}, "gap": 6.08}, "HSE06": {"top": {"ionisation_energy": 7.68, "electron_affinity": 1.71}, "bottom": {"ionisation_energy": 8.3, "electron_affinity": 2.33}, "gap": 5.98}}, "the_crystal's_edges": {"r²SCAN+rVV10": {"top": {"ionisation_energy": 6.91, "electron_affinity": 1.9}, "bottom": {"ionisation_energy": 7.49, "electron_affinity": 2.48}, "gap": 5.01}, "one-shot HSE06": {"top": {"ionisation_energy": 7.66, "electron_affinity": 1.39}, "bottom": {"ionisation_energy": 8.24, "electron_affinity": 1.97}, "gap": 6.27}, "HSE06": {"top": {"ionisation_energy": 7.64, "electron_affinity": 1.47}, "bottom": {"ionisation_energy": 8.26, "electron_affinity": 2.09}, "gap": 6.18}}}, "r²SCAN+rVV10_structure": {"about": "Coordinations are Hoppe's effective ones, with their weighted bond lengths. An anion's charge is Bader's, with its hydrogens'. A face's anions are those down to 1.2 Å under its outer layer of cations.", "space_group_within_0.05_A": "P1", "its_cut_leaves_two_like_faces": false, "the_crystal": {"coordination": 6.8, "bond_A": 2.131, "bader_charge_e": 2.66, "anions": ["8 O on 3 cations at 2.10 Å, -1.32 e", "8 O on 4 cations at 2.17 Å, -1.34 e"]}, "layers_of_cations_from_the_top": {"coordination": [5.5, 6.7, 6.7, 6.7, 6.7, 5.8], "bond_A": [2.073, 2.13, 2.13, 2.129, 2.13, 2.092], "bader_charge_e": [2.62, 2.66, 2.66, 2.66, 2.66, 2.63]}, "spacings_between_them_A": [2.518, 2.552, 2.531, 2.533, 2.524], "their_changes_from_the_crystal's_percent": [0.0, 1.3, 0.5, 0.6, 0.2], "each_face's_anions_and_any_foreign_ones_inside": {"top": ["2 O on 2 cations at 1.99 Å, -1.26 e", "3 O on 3 cations at 2.10 Å, -1.31 e", "2 O on 4 cations at 2.18 Å, -1.35 e", "1 OH on 1 cation at 1.97 Å, -0.66 e", "2 OH on 2 cations at 2.21 Å, -0.68 e"], "bottom": ["3 O on 2 cations at 1.99 Å, -1.27 e", "1 O on 3 cations at 2.06 Å, -1.29 e", "2 O on 4 cations at 2.20 Å, -1.35 e", "3 OH on 2 cations at 2.19 Å, -0.68 e"]}, "cell_A": [[5.015, 0.0, 0.0], [0.0, 10.449, 0.0], [0.0, 0.0, 30.5]], "fractional_positions": {"H": "0.6147 0.9272 0.7699; 0.5642 0.6167 0.7691; 0.9870 0.7291 0.7617; 0.0730 0.2501 0.2477; 0.2203 0.7166 0.2432; 0.5865 0.4445 0.2301", "O": "0.1792 0.7373 0.7611; 0.6578 0.6432 0.7430; 0.6297 0.9207 0.7385; 0.6060 0.3753 0.7384; 0.0609 0.1660 0.7201; 0.1792 0.9165 0.6830; 0.1471 0.4246 0.6818; 0.0318 0.6675 0.6736; 0.5471 0.1284 0.6650; 0.5381 0.6138 0.6608; 0.6342 0.8658 0.6581; 0.6273 0.3711 0.6537; 0.9944 0.0741 0.6287; 0.1377 0.3189 0.6028; 0.1361 0.8210 0.5978; 0.9807 0.5648 0.5911; 0.4863 0.1203 0.5783; 0.5043 0.6334 0.5773; 0.6091 0.8798 0.5737; 0.5698 0.3850 0.5733; 0.9272 0.1848 0.5437; 0.1027 0.9351 0.5199; 0.0942 0.4313 0.5152; 0.9464 0.6866 0.5101; 0.4426 0.1300 0.4941; 0.4668 0.6199 0.4935; 0.5634 0.3714 0.4903; 0.5365 0.8678 0.4899; 0.8863 0.0647 0.4606; 0.0627 0.3153 0.4381; 0.0594 0.8188 0.4317; 0.9019 0.5611 0.4287; 0.4011 0.1201 0.4110; 0.4258 0.6324 0.4105; 0.4950 0.3837 0.4074; 0.5251 0.8796 0.4052; 0.8426 0.1863 0.3790; 0.0205 0.9381 0.3545; 0.8628 0.6928 0.3499; 0.0162 0.4288 0.3474; 0.3517 0.1342 0.3289; 0.3897 0.6172 0.3286; 0.4776 0.3688 0.3236; 0.4553 0.8729 0.3181; 0.8040 0.0803 0.2965; 0.8456 0.5593 0.2734; 0.9670 0.3105 0.2649; 0.9693 0.8358 0.2626; 0.3668 0.6554 0.2471; 0.3292 0.1107 0.2459; 0.4403 0.3884 0.2382", "Hf": "0.3608 0.7563 0.7042; 0.3697 0.2758 0.7010; 0.7930 0.5034 0.6984; 0.8619 0.0218 0.6940; 0.3519 0.9745 0.6218; 0.3148 0.4909 0.6185; 0.8008 0.7294 0.6173; 0.7822 0.2319 0.6098; 0.2934 0.2705 0.5374; 0.2904 0.7655 0.5358; 0.7511 0.5199 0.5320; 0.7400 0.0170 0.5275; 0.2506 0.9814 0.4542; 0.2516 0.4867 0.4533; 0.7164 0.7310 0.4483; 0.6984 0.2322 0.4451; 0.2057 0.2710 0.3726; 0.2243 0.7697 0.3691; 0.6784 0.5166 0.3659; 0.6558 0.0218 0.3610; 0.1489 0.9914 0.2881; 0.6840 0.7255 0.2869; 0.1998 0.4872 0.2847; 0.5754 0.2293 0.2779"}}, "notes_on_the_results": {"doubts": ["By formal charges, the crystal's polarisation and any moved ions leave over 11 μC/cm² on each face. So its energy and stress include those of the field and the changed polarisation throughout it, and aren't its faces' own.", "It seems to have split into two opposed polar domains, so no shift is given.", "The bare film leaves this phase, so the energy of the change from it includes that, and is only rough. "]}, "run_times": ["a crystal's r²SCAN+rVV10 relaxation in VASP, with steps from PET-MAD, 6 runs (12 atoms): 264 to 519 s each on 8 vCPUs (AMD EPYC).", "a search of the faces with the learned potential PET-MAD, 5 runs (36 to 81 atoms): 380 to 1,424 s each on 16 vCPUs (AMD EPYC, Intel Xeon).", "a film's r²SCAN+rVV10 relaxation in VASP, with steps from PET-MAD, 17 runs (36 to 81 atoms): 500 to 2,336 s each on 16 vCPUs (AMD EPYC, Intel Xeon).", "relaxations with the learned potential PET-MAD, 3 runs (36 to 81 atoms): 51 to 91 s each on 8 vCPUs (AMD EPYC, Intel Xeon).", "a film's single points in VASP, in r²SCAN+rVV10, r²SCAN, PBEsol and the LDA, with Bader's charges by critic2, 2 runs (36 to 81 atoms): 592 to 1,539 s each on 16 vCPUs (AMD EPYC).", "a film's one-shot HSE06 single point in VASP, after one in r²SCAN+rVV10, 2 runs (36 to 81 atoms): 302 to 798 s each on 16 vCPUs (AMD EPYC, Intel Xeon).", "a film's HSE06 single point in VASP, after one in r²SCAN+rVV10, 2 runs (36 to 81 atoms): 1,267 to 3,219 s each on 32 vCPUs (AMD EPYC).", "a crystal's single points in VASP, in r²SCAN+rVV10, r²SCAN, PBEsol and the LDA, with Bader's charges by critic2, 3 runs (12 to 24 atoms): 144 to 327 s each on 8 vCPUs (AMD EPYC).", "a crystal's one-shot HSE06 single point in VASP, after one in r²SCAN+rVV10, 4 runs (12 to 24 atoms): 109 to 200 s each on 8 vCPUs (AMD EPYC).", "a crystal's HSE06 single point in VASP, after one in r²SCAN+rVV10, 3 runs (12 to 24 atoms): 583 to 1,399 s each on 32 vCPUs (AMD EPYC).", "a crystal's r²SCAN+rVV10 relaxation in VASP, with steps from PET-MAD, 3 runs (12 to 24 atoms): 415 to 482 s each on 16 vCPUs (AMD EPYC).", "a crystal's single points in VASP, in r²SCAN+rVV10, r²SCAN, PBEsol and the LDA, with Bader's charges by critic2 (12 atoms): 176 s on 16 vCPUs (AMD EPYC).", "a film's relaxation in VASP, with steps from PET-MAD, with no result: 3,354 s on 16 vCPUs (Intel Xeon).", "a crystal's HSE06 single point in VASP, after one in r²SCAN+rVV10 (12 atoms): 427 s on 16 vCPUs (AMD EPYC).", "a molecule's r²SCAN+rVV10 relaxation in VASP, and its single points in the other functionals (3 atoms): 457 s on 16 vCPUs (AMD EPYC)."]}